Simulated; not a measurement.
{"formula": "AgPu2S4", "space_group": "Fd-3m", "property": "orbital make-up of the electronic states", "method": {"name": "r²SCAN+rVV10, with Löwdin's projections of the states", "program": "our DFT code", "known_error": "In our tests on 61 crystals, our DFT code and VASP agreed within 0.05 eV on a centre and 1 point on a share nine times in ten, but another choice of orbitals often changes a share by 10 to 60% of itself, and typically moves a centre by 0.1 eV, or by 0.3 for an early metal's d and 0.7 for a metal's p."}, "notes": ["Our DFT code projects the states on free atoms' orbitals, made orthogonal by Löwdin's method, and our own script averages over energy, so counts and shares are approximate.", "A shell's centre is the mean energy of the middle 80% of its filled states, over all its element's atoms, and its marks are the means around their 10% and 90% points. Its count includes its share of the bonds, so a formally empty shell has one too.", "Energies are from the Fermi level, and states are counted down to −12 eV, or −17 for Pu 6d and S 3p. A shell may have gaps between its marks, so its centre is a mean and needn't be a level. Weight in a distant band can pull a mark far out, and the centre too.", "In reality the 5f states of Pu are much changed by spin–orbit coupling and by correlation, which are left out, so their figures are only a rough guide.", "Densities of states are of both spins, and are converged to about 5%, except beside narrow peaks and in dips. Those at the Fermi level are averaged over about 0.1 eV, so beside a steep edge they take in its tail.", "The rest of the states lies in shells that aren't named, such as most elements' outer s, or in no orbital, as between the atoms. Most metals' empty p shells aren't projected on, so their neighbours' counts and shares take in part of that weight.", "The d shell of Pu is wide enough to take in part of the neighbours' states, so its weight in the filled states and at the Fermi level can be too high.", "The remaining notes are on the crystal's structure and ground state.", "A partly filled 5f shell has several states in r²SCAN, and a calculation can end in one that is up to 0.1 eV per atom above the lowest, with another gap and another ranking of the magnetic orders.", "r²SCAN puts the filled 5f levels of plutonium too high and the empty ones too low, which can close a gap, and then makes its magnetic order unreliable.", "r²SCAN+rVV10 can give a metal moments that are too large, or that the real one lacks, and can choose the wrong order."], "caution": "The crystal's structure or ground state is in some doubt; see the notes after the results.", "structure": {"origin_choice": 2, "cell": {"a": 11.302}, "sites": [["Ag", "8a", 0.125, 0.125, 0.125], ["Pu", "16d", 0.5, 0.5, 0.5], ["S", "32e", 0.2584, 0.2584, 0.2584]], "relaxed_in": "r²SCAN+rVV10", "starting_structure": "a calculated one from the Alexandria database"}, "values": {"filled_shells": {"Ag 4d": {"electrons_per_atom": 9.8, "centre_eV": -3.39, "lower_mark_eV": -4.3, "upper_mark_eV": -1.7}, "Pu 6d": {"electrons_per_atom": 2.2, "centre_eV": null, "lower_mark_eV": null, "upper_mark_eV": -1.8}, "Pu 5f": {"electrons_per_atom": 5.1, "centre_eV": -1.4, "lower_mark_eV": -2.7, "upper_mark_eV": -0.4}, "S 3p": {"electrons_per_atom": 4.5, "centre_eV": -2.91, "lower_mark_eV": -4.4, "upper_mark_eV": -1.4}}, "states_at_the_fermi_level_per_eV_per_atom": 1.29, "mean_states_per_eV_per_atom_in_ranges_from_the_fermi_level": {"−1.5 to 0 eV": 0.87, "−0.3 to 0 eV": 0.46, "0 to 0.3 eV": 0.69, "0 to 1.5 eV": 0.48}, "shares_at_the_fermi_level_percent": {"Pu 5f": 93, "Pu 6d": 3, "S 3p": 3, "the rest": 1}, "states_at_the_fermi_level_per_eV_per_atom_of_its_element": {"Ag 4d": 0.007, "Pu 6d": 0.13, "Pu 5f": 4.22, "S 3p": 0.062}}, "ground_state": {"method": "r²SCAN+rVV10", "program": "our DFT code", "energy_above_hull_meV_per_atom": 71, "magnetic_order": "ferromagnetic"}, "notes_on_the_results": {"notes": ["Part of Pu 6d lies far down, among the s bands, which pull its lower mark down to −12.7 eV, and can pull its centre too, which comes out at −4.89 eV, so neither is given as a value.", "Within 1.5 eV of the Fermi level the density of states, per eV and atom and averaged over about 0.1 eV, is highest (2.01) at −1.35 eV. It stays above half of that from −1.93 to −1.07 eV, which reaches beyond those 1.5 eV. Unaveraged, it is under 0.002, as in a gap or a very light band, from about −0.37 to −0.12 eV.", "The remaining notes are on the crystal's structure and ground state.", "The ground state's moments on plutonium are the spins alone, without the orbital moments that spin–orbit coupling brings. The real moments on plutonium, and their order, may be quite different, or they may vanish."]}, "run_times": {"this_property": ["Our DFT code, r²SCAN+rVV10 single point with density of states (14 atoms, 7×7×7 k-mesh, 12×12×12 k-mesh for the density of states, spin-polarised): 4.7 min on 16 vCPUs (Intel Xeon)."]}}